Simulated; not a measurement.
{"formula": "Ti3FePd12", "space_group": "P-6m2", "property": "relaxed structure and formation energy", "method": {"name": "r²SCAN", "program": "dft", "known_error": "On magnetic metals in our tests, it missed measured formation enthalpies by 0.08 eV per atom and volumes by 2% on average. Its competing phases and elements may have used any of our builds. Put on one zero, their energies agreed within 0.13 meV per atom in nine of ten, but about one magnetic run in fifty ended in another state."}, "notes": ["A learned potential took the relaxation's first steps, and DFT finished it. No distortion of lower symmetry was looked for, except any that an order of spins or orbitals brings, so the crystal may be unstable against one.", "The hull is built from a list of measured and predicted phases of these elements, in the same method. Most of those were relaxed by a learned potential and then loosely by DFT, which in a few left the potential's cell as it was.", "In our tests the cohesive energies of 22 transition metals missed by 0.4 eV per atom on average, and a compound carries its elements' errors in proportion.", "The states at the Fermi level are averaged over about 0.1 eV.", "A label such as Ti1 counts that element's sites, in the structure's order.", "The formation energy is relative to ω-Ti (lower in r²SCAN than its usual form), ferromagnetic bcc Fe and fcc Pd (ferromagnetic in r²SCAN, unlike the real metal; the moments lower that metal by about 10 meV per Pd atom).", "r²SCAN puts the magnetic metals Cr, Fe and Co too low in energy beside many of their compounds, so one that has been made can seem unstable, most of all where that element is among its competing phases. In our tests, the formation energies of CoSb, Co₂P, Zr₂Co, HfCo₂, FeGe, FeSi and Cr₃Si lay about 0.1 to 0.2 eV per atom above measured ones, but those of Pt's alloys with Cr or Fe (CrPt₃, FePt, FePt₃ and Fe₃Pt) lay about as far below.", "r²SCAN can give a metal moments that are too large, or that the real one lacks, and can choose the wrong order."], "caution": "Some of these results are doubtful; see the notes after them.", "values": {"formation_energy_eV_per_atom": -0.538, "energy_above_hull_meV_per_atom": 2, "cohesive_energy_eV_per_atom": 4.78, "band_gap_eV": 0.0, "states_at_fermi_level_per_eV_per_atom": 0.15, "unenhanced_sommerfeld_coefficient_mJ_per_K2_per_mol_of_atoms": 0.36, "density_g_per_cm3": 10.44, "volume_Å3_per_atom": 14.68, "magnetic_order": "antiferromagnetic", "kind_of_order_is_decided_in_this_method": true, "net_moment_μB_per_formula_unit": 0.0, "dimensions_of_bonding": 3, "is_polar": false, "nearest_neighbours_Å": {"Pd–Pd": 2.74, "Ti–Pd": 2.74, "Fe–Pd": 2.75}, "neighbours": {"Ti1": "12 Pd (6 at 2.74 and 6 at 2.75 Å) [anticuboctahedron]", "Ti2": "12 Pd (3 at 2.74 and 9 at 2.75 Å) [cuboctahedron]", "Fe": "12 Pd at 2.75 Å [anticuboctahedron]", "Pd1": "8 Pd (4 at 2.74, 2 at 2.75 and 2 at 2.76 Å) and 4 Ti at 2.75 Å [anticuboctahedron]", "Pd2": "2 Ti at 2.74 Å, 8 Pd (6 at 2.75 and 2 at 2.76 Å) and 2 Fe at 2.75 Å [anticuboctahedron]", "Pd3": "3 Ti (1 at 2.74 and 2 at 2.75 Å), 8 Pd (2 at 2.74, 4 at 2.75 and 2 at 2.76 Å) and 1 Fe at 2.75 Å [cuboctahedron]"}, "shortest_distances_of_other_pairs_Å": {"Ti–Fe": 3.88, "Ti–Ti": 3.89}, "lowest_mixture_of_other_formulas": [{"formula": "Ti2FePd9", "space_group": "P4/mmm", "share_of_atoms": 0.75, "formation_energy_eV_per_atom": -0.5, "structure_is_from": "Alexandria"}, {"formula": "TiPd3", "space_group": "P6_3/mmc", "share_of_atoms": 0.25, "formation_energy_eV_per_atom": -0.658, "structure_is_from": "the Materials Project"}], "energy_above_that_mixture_meV_per_atom": 2}, "structure": {"cell": {"a": 5.507, "c": 8.944}, "sites": [["Ti", "1a", 0, 0, 0], ["Ti", "2h", "1/3", "2/3", 0.2507], ["Fe", "1f", "2/3", "1/3", 0.5], ["Pd", "3j", 0.4996, 0.5004, 0], ["Pd", "3k", 0.1671, 0.8329, 0.5], ["Pd", "6n", 0.8337, 0.1663, 0.2496]], "relaxed_in": "r²SCAN", "before_relaxation": {"source": "a calculated one, made by putting other elements into a structure from the Materials Project or the Crystallography Open Database and relaxing it with the learned potential PET-OMat", "space_group": "P-6m2", "cell": {"a": 5.545, "c": 9.018}, "sites": [["Ti", "1a", 0, 0, 0], ["Ti", "2h", "1/3", "2/3", 0.2494], ["Fe", "1f", "2/3", "1/3", 0.5], ["Pd", "3j", 0.4999, 0.5001, 0], ["Pd", "3k", 0.1672, 0.8328, 0.5], ["Pd", "6n", 0.8333, 0.1667, 0.2501]]}}, "notes_on_the_results": {"notes": ["Another structure of this formula, one from Alexandria in space group P4/mmm, lies 5 meV per atom below the crystal, which counts as a tie, and has nearly the same volume.", "A non-collinear magnetic order, of which none was calculated, is likely to be lower."]}, "run_times": {"relaxation_and_ground_state": ["The learned potential PET-OMat, first guess at the structure, which DFT may not use (16 atoms): 12 s on 4 vCPUs (AMD EPYC).", "r²SCAN single point, 7 runs: from 16 s (16 atoms, 245 k-points, light settings) to 3.0 min (32 atoms, 192 k-points, spin-polarised) on 4 vCPUs, summing to 7.0 min.", "r²SCAN single point, 2 runs (spin-polarised, light settings): 19 s (16 atoms, 294 k-points) and 92 s (32 atoms, 120 k-points) on 16 vCPUs (Intel Xeon).", "r²SCAN single point, 2 runs (32 atoms, spin-polarised, light settings): 4 s (147 k-points) and 5 s (144 k-points) on one H100 GPU.", "r²SCAN relaxation (16 atoms, 245 k-points, spin-polarised, 5 steps): 60 s on 4 vCPUs (AMD EPYC 9R45).", "r²SCAN single point with band energies (32 atoms, 192 k-points, bands at 120 k-points, spin-polarised): 10 s on one H100 GPU.", "Together these used 62 vCPU-minutes and 20 s of an H100."]}}